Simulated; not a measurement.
{"material": "amorphous AlN", "defect": "Zr in place of Al", "method": "These results are calculated by density functional theory, in the hybrid HSE06 unless a key names another functional. The film is modelled by 6 periodic cells, with no surface, which were chosen from 12 for a low energy and a wide gap. First the learned potential PET-MAD-S 1.6 quenched them from the melt at about 100 K/ps, with springs to keep hot anions from pairing. r²SCAN then aged each by keeping whichever of over 100 local disturbances lowered it, and r²SCAN+rVV10 relaxed it to zero stress. Plain r²SCAN then relaxed its atoms once more. Each site is a random Al atom of a cell. The film only relaxes about the defect, and isn't melted or annealed with it, so an impurity that was there during growth may be bonded otherwise. Our plane-wave PAW DFT code relaxed each charge at fixed volume and spin, first in r²SCAN (500 eV) from distorted starts and from the neighbouring charges' structures, and then in HSE06 (450 eV) from the best of those, at the k-point (¼, ¼, ¼), with Γ too for the band edges. Spin–orbit coupling and zero-point motion are left out. Charged cells have Kumagai and Oba's correction, and vertical levels that of Gake et al., both in our own code, with the film's dielectric constants from perturbation theory in r²SCAN, at Γ in one to three of its cells.", "known_error": "In our tests, mostly on vacancies, H and main-group guests in oxides and nitrides, a site's thermodynamic level in HSE06 moved by 0.05 eV in VASP at the same structures (root mean square), by 0.2 in a cell four times as large, and by 0.2 with 60% more starts, which moved a mean of six sites by 0.1. Most hardly moved, and a few by 1 eV or more. Those starts moved HSE06's vertical levels by 0.4 eV, and formation energies in both HSE06 and r²SCAN by 0.2, apart from two sites in Si₃N₄. Where we compared them, HSE06's gaps of such cells lay from about 1.5 eV under measured ones (SiO₂ and AlN) to about 1 over (Nb₂O₅), so whether a level near an edge is in a real film's gap isn't settled.", "check_against_measurements": "We found no measured level of an identified defect in an amorphous nitride. In HSE06, eleven vertical levels in amorphous oxides were 0.9 eV from measured absorption, photoemission and detrapping energies (root mean square), which misses our bar of 0.6, though an absorption also has the attraction that these leave out. The error in a change was 1.2 eV, against 2.1 for predicting none. HSE06's thermodynamic levels in two silicate glasses failed against redox potentials in melts: under 80% of pairs were in order, and changes were worse than predicting none. A melt compensates each charge and these cells don't, and the errors follow the defect's charge, by about 1 eV for each unit.", "definitions": "A level is the Fermi level at which two relaxed charges are equal in energy, whatever barrier lies between them. A vertical level keeps the atoms of its first charge, and has no attraction between electron and hole. Each method's edges are its own highest filled and lowest empty levels of the same cell with nothing added. They can be tail states, and they and the film's own traps can lie on the miscoordinated atoms that a fast quench leaves. U is the level at which a charge gains an electron less that at which it loses one. It is given only at sites where every carrier is on or beside the defect, and the spin on the Zr changes in both steps with no bond between anions made or broken, so its mean needn't be the difference of the mean levels. A carrier counts as spread if under about half of it lies in a sphere of 15 atoms' volume. So small a cell can't hold a shallow, hydrogen-like state. A state with no unpaired electron is spin-restricted. Each method has its own state of each charge, which is the lowest that it found, except that one with a spread carrier has to be 0.7 eV lower to count, and one with a carrier trapped elsewhere 0.5 eV. Charges that weren't tried can be lower, as the film itself can trap further carriers. A bond is any contact within 0.45 Å of the covalent radii's sum that no third atom bridges at over 80°. Formation energies have the Fermi level at the method's own valence edge, and exchange atoms with ω-Zr and fcc Al. They leave out what the glass itself gained, where undoing the defect shows a gain. If the Zr held all the change, its formal valence would be the charge plus 3. An atom's spin or share is that in its Voronoi cell.", "charges_tried": ["+1", "0", "−1"], "site": "3 of 6", "place_angstrom": [2.64, 1.92, 9.81], "bonds_of_the_Al_that_was_there_in_r2scan": "N at 1.84, N at 1.85, N at 1.87, N at 1.91 Å", "the_host_cells_atoms_by_number_of_bonds_in_r2scan": {"Al": {"4": 52, "5": 2}, "N": {"3": 3, "4": 48, "5": 3}}, "structure_before_relaxing_made_from_the_r2scan_host": {"lattice_angstrom": [[10.705, 0.008, -0.05], [0.007, 10.596, -0.036], [-0.052, -0.034, 10.426]], "positions_angstrom": {"Al1": [0.18, 5.6, 6.19], "Al2": [9.74, 8.95, 0.03], "Al3": [0.81, 7.41, 4.49], "Al4": [8.64, 6.79, 5.51], "Al5": [7.85, 10.58, 8.71], "Al6": [9.98, 5.23, 3.28], "Al7": [3.62, 3.82, 0.92], "Al8": [7.0, 4.4, 2.62], "Al9": [1.84, 9.58, 0.05], "Al10": [10.07, 8.92, 7.12], "Al11": [5.59, 8.86, 8.34], "Al12": [6.46, 2.64, 7.84], "Al13": [5.96, 7.33, 3.9], "Al14": [3.19, 8.7, 2.7], "Al15": [0.47, 6.68, 9.17], "Al16": [4.3, 9.15, 5.43], "Al17": [2.91, 1.41, 4.51], "Al18": [7.41, 5.04, 7.98], "Al19": [2.12, 4.31, 3.84], "Al20": [-0.01, 2.29, 3.28], "Al21": [10.33, 1.39, 9.77], "Al22": [5.8, 7.03, 6.64], "Al23": [6.03, 1.78, 0.34], "Al24": [1.86, 9.56, 5.66], "Al25": [9.73, 3.55, 8.34], "Al26": [4.44, 5.4, 8.62], "Al27": [6.27, 4.8, 10.29], "Al28": [8.94, 8.24, 2.96], "Al29": [7.32, 9.58, 5.58], "Al30": [3.19, 8.3, 8.06], "Al31": [1.85, 4.06, 8.41], "Al32": [8.57, 0.94, 3.85], "Al33": [0.53, 4.23, 0.77], "Al34": [9.81, 0.95, 6.47], "Al35": [3.13, 6.24, 6.01], "Al36": [1.28, 0.94, 7.89], "Al37": [5.68, 10.45, 3.06], "Al38": [5.76, 1.91, 4.73], "Al39": [8.4, 3.54, 5.39], "Al40": [3.64, 7.24, 0.07], "Al41": [3.62, 3.23, 6.63], "Al42": [4.62, 9.96, 0.2], "Al43": [8.93, 6.2, 0.75], "Al44": [4.25, 5.97, 2.02], "Al45": [0.58, 10.03, 2.76], "Al46": [4.13, 0.78, 7.37], "Al47": [8.62, 3.26, 1.11], "Al48": [0.91, 7.22, 1.64], "Al49": [5.06, 4.71, 4.13], "Al50": [3.23, 1.11, 2.06], "Al51": [6.83, 8.67, 0.51], "Al52": [8.11, 7.39, 8.66], "Al53": [8.48, 0.32, 1.46], "N54": [9.85, 3.17, 10.23], "N55": [0.58, 10.27, 6.71], "N56": [6.72, 3.4, 0.99], "N57": [0.59, 3.99, 2.74], "N58": [9.0, 1.91, 2.27], "N59": [4.45, 5.41, 0.15], "N60": [7.79, 5.81, 9.69], "N61": [6.46, 10.6, 1.27], "N62": [7.19, 8.9, 9.14], "N63": [4.9, 6.19, 5.27], "N64": [6.61, 1.32, 9.07], "N65": [4.46, 1.24, 3.45], "N66": [10.4, 7.02, 3.04], "N67": [0.54, 9.0, 1.15], "N68": [2.75, 3.11, 5.08], "N69": [5.2, 2.13, 6.54], "N70": [2.11, 7.81, 9.44], "N71": [4.82, 8.82, 3.64], "N72": [5.82, 8.92, 6.45], "N73": [8.43, 8.01, 1.15], "N74": [1.66, 8.97, 3.89], "N75": [5.11, 8.23, 0.43], "N76": [7.69, 7.96, 4.39], "N77": [6.9, 0.4, 4.43], "N78": [9.37, 5.09, 5.05], "N79": [5.91, 5.89, 2.78], "N80": [3.18, 10.01, 1.32], "N81": [4.1, 2.0, 0.57], "N82": [2.02, 3.67, 10.25], "N83": [10.42, 1.91, 7.93], "N84": [4.74, 7.16, 8.19], "N85": [9.12, 0.07, 10.19], "N86": [3.3, 0.11, 5.81], "N87": [2.81, 7.11, 1.82], "N88": [0.28, 5.02, 7.99], "N89": [6.64, 3.56, 4.31], "N90": [1.51, 1.14, 3.07], "N91": [8.14, 3.51, 7.27], "N92": [2.87, 8.1, 6.28], "N93": [10.35, 7.49, 5.97], "N94": [7.57, 6.6, 7.03], "N95": [9.39, 10.05, 2.99], "N96": [3.17, 4.89, 7.42], "N97": [8.66, 4.9, 2.04], "N98": [3.66, 4.38, 2.74], "N99": [1.35, 0.59, 9.76], "N100": [5.85, 4.27, 8.54], "N101": [9.58, 2.03, 4.94], "N102": [4.12, 9.98, 8.68], "N103": [2.76, 2.12, 7.95], "N104": [9.89, 8.01, 8.79], "N105": [0.11, 6.04, 0.43], "N106": [8.57, 10.18, 6.89], "N107": [1.65, 5.79, 4.98], "Zr108": [2.64, 1.92, 9.81]}}, "gap_in_hse06_ev": 3.42, "gap_in_r2scan_ev": 2.65, "levels": [{"charges": "+1/0", "above_valence_edge_in_hse06_ev": 2.69, "below_conduction_edge_in_hse06_ev": 0.73, "above_valence_edge_in_r2scan_ev": 2.06}, {"charges": "0/−1", "above_valence_edge_in_hse06_ev": 2.77, "below_conduction_edge_in_hse06_ev": 0.65, "above_valence_edge_in_r2scan_ev": 2.03}], "vertical_levels": [{"from_charge": "+1", "to_charge": "0", "above_valence_edge_in_hse06_ev": 3.51, "below_conduction_edge_in_hse06_ev": -0.08, "notes_on_hse06": ["Here it lies within the conduction band."]}, {"from_charge": "0", "to_charge": "+1", "above_valence_edge_in_hse06_ev": 1.64, "below_conduction_edge_in_hse06_ev": 1.78}, {"from_charge": "0", "to_charge": "−1", "above_valence_edge_in_hse06_ev": 3.8, "below_conduction_edge_in_hse06_ev": -0.38, "notes_on_hse06": ["Here it lies within the conduction band."]}, {"from_charge": "−1", "to_charge": "0", "above_valence_edge_in_hse06_ev": 1.04, "below_conduction_edge_in_hse06_ev": 2.39}], "u_by_charge_in_hse06_ev": {"0": 0.08}, "states_in_hse06": [{"charge": "+1", "unpaired_electrons": 0, "lowest_of_the_charges_tried_at_fermi_levels": "below 2.69 eV", "formation_energy_in_r2scan_ev": 0.15, "correction_included_in_hse06_ev": 0.37, "bonds_of_the_added_Zr": "N at 2.01, N at 2.04, N at 2.07, N at 2.32, N at 2.42 Å", "other_minima": [{"uncorrected_energy_over_this_in_hse06_ev": 0.19, "unpaired_electrons": 0}], "unpaired_electrons_tried_in_either_method": [0], "starts": {"HSE06": 3, "r²SCAN": 7}, "largest_force_ev_per_angstrom": 0.021, "relaxed_positions_of_atoms_that_moved_over_0.15_angstrom": {"Al11": [5.48, 8.72, 8.74], "Al16": [4.19, 9.04, 5.31], "Al36": [1.12, 0.98, 7.71], "Al42": [4.72, 10.07, 0.35], "Al46": [4.66, 0.3, 7.09], "Al49": [4.89, 4.58, 4.17], "N55": [0.48, 10.29, 6.57], "N68": [3.29, 3.3, 4.94], "N69": [5.28, 2.01, 6.59], "N72": [5.65, 9.15, 6.51], "N75": [5.13, 8.32, 0.23], "N81": [4.26, 2.02, 0.7], "N83": [10.24, 1.86, 7.91], "N99": [1.27, 0.46, 9.57], "N102": [4.1, 10.13, 8.76], "N103": [2.45, 2.28, 7.71], "Zr108": [2.97, 1.54, 9.53]}}, {"charge": "0", "unpaired_electrons": 1, "carriers": "on or beside the defect", "lowest_of_the_charges_tried_at_fermi_levels": "above 2.69 eV and below 2.77 eV", "formation_energy_in_r2scan_ev": 2.2, "bonds_of_the_added_Zr": "N at 2.03, N at 2.08, N at 2.17, N at 2.22, N at 2.71, N at 2.77 Å", "atoms_with_most_spin": [{"atom": "Zr108", "spin": 0.47}, {"atom": "Al50", "spin": 0.14, "from_the_added_atom_angstrom": 2.8, "bonds": "N at 1.85, N at 1.87, N at 1.98, N at 2.03 Å"}], "unpaired_electrons_tried_in_either_method": [1], "starts": {"HSE06": 2, "r²SCAN": 13}, "largest_force_ev_per_angstrom": 0.01, "relaxed_positions_of_atoms_that_moved_over_0.15_angstrom": {"Al36": [1.19, 0.93, 7.73], "Al49": [4.93, 4.61, 4.14], "N55": [0.49, 10.28, 6.55], "N68": [3.16, 3.28, 4.95], "N80": [3.14, 10.15, 1.22], "N81": [4.33, 2.1, 0.75], "N90": [1.52, 1.16, 3.24], "N99": [1.2, 0.32, 9.5], "N103": [2.62, 2.18, 7.78], "Zr108": [2.81, 1.59, 9.86]}}, {"charge": "−1", "unpaired_electrons": 0, "carriers": "on or beside the defect", "lowest_of_the_charges_tried_at_fermi_levels": "above 2.77 eV", "formation_energy_in_r2scan_ev": 4.23, "correction_included_in_hse06_ev": -0.02, "bonds_of_the_added_Zr": "N at 1.94, N at 2.07, N at 2.17, N at 2.19, Al at 2.65, N at 2.83 Å", "shortest_new_or_shortened_unbridged_contacts_between_the_films_cations": ["Al7–Al50 at 2.74 Å"], "other_minima": [{"uncorrected_energy_over_this_in_hse06_ev": -0.2, "unpaired_electrons": 0, "carriers": "some trapped elsewhere in the film"}, {"uncorrected_energy_over_this_in_hse06_ev": 0.49, "unpaired_electrons": 2, "carriers": "some trapped elsewhere in the film"}], "unpaired_electrons_tried_in_either_method": [0, 2], "starts": {"HSE06": 5, "r²SCAN": 16}, "largest_force_ev_per_angstrom": 0.028, "relaxed_positions_of_atoms_that_moved_over_0.15_angstrom": {"Al7": [3.39, 3.86, 1.16], "Al11": [5.52, 8.82, 8.5], "Al23": [6.37, 1.66, 0.28], "Al42": [4.47, 10.2, 0.07], "Al50": [3.12, 1.31, 2.14], "Al51": [6.85, 8.84, 0.53], "Al53": [8.62, 0.27, 1.51], "N61": [6.73, 10.6, 1.39], "N64": [6.99, 1.39, 9.02], "N75": [5.09, 8.49, 0.23], "N80": [3.05, 10.18, 1.27], "N81": [4.61, 1.45, 0.03], "N82": [2.06, 3.84, 10.19], "N90": [1.46, 1.11, 3.27], "N98": [3.64, 4.57, 2.85], "N99": [1.19, 0.41, 9.6], "N102": [3.99, 9.97, 8.56], "N103": [2.63, 2.18, 7.86], "Zr108": [2.72, 1.76, 9.98]}}]}